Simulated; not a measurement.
{"material": "amorphous Al₅₅Y₃₁Si₁₄ oxide", "family": "silicate glasses and oxynitrides", "design": {"base": "Al", "second": "Y", "second_percent": 31, "third": "Si", "third_percent": 14, "fourth": null, "fourth_percent": 0, "nitrogen": 0}, "nominal_atomic_percent": {"Al": 21.4, "O": 61.09, "Si": 5.45, "Y": 12.06}, "method": "One cell of this glass, which learned potentials quenched from the melt and DFT then relaxed. One cell's values scatter about the glass's. Springs kept the hot anions from pairing. So fast a quench leaves more disorder than a real glass has, and the composition may really crystallise or unmix. VASP then calculated the cells in r²SCAN+rVV10 at one k-point, without spin. A cell counts as relaxed if no force is over 0.15 eV/Å. A learned potential proposes how the ions follow a strain or a field, and directions in which it slides are pinned. That can leave one cell's modulus a fifth too high. The moduli are Voigt's averages, an upper bound. Neighbours are counted within 1.32 times the cation's usual distance to its three nearest anions, and their means are over the cations. The mean bond length averages each kind of bond's median. The formation energy is from the elements' crystals and molecules, whose runs had their own cutoff and k-meshes, with no correction. The electrons' responses are plain r²SCAN's. The spectrum is of independent electrons on a finer mesh, with the empty bands raised by HSE06's shift. Tauc's line is fitted where α is 30,000 to 200,000 per cm, and no gap is given where it ends well below the cells' lowest transitions. The index is at 633 nm, from ε∞ in a finite field, with that spectrum's dispersion.", "check_against_measurements": {"summary": "Against measurements on dense films and bulk glasses of oxides and oxynitrides, this method's mean error, and its root-mean-square error in a change, were: density 1% low and 5% (45 cases); Young's modulus 18% low and 21% (29 cases); index 1% high and 3% (34 cases); dielectric constant κ 3% low and 37% (76 cases); Tauc gap 13% low and 23% (31 cases, and 1 with no value). Over amorphous materials of all sorts, they were 1% high and 2% for 50 bond lengths, and 1% high and 13% for 53 coordination numbers. No formation energy or thermal conductivity was compared.", "properties": {"density": {"bar": "met", "least_change_taken_as_resolved": "12%"}, "Young's modulus": {"bar": "missed, with an error in a change of 21% (23% among films), against a bar of 11% and 64% for predicting no change", "least_change_taken_as_resolved": "26%"}, "refractive index": {"bar": "missed, with an error in a change of 4.1% among films, against a bar of 3.5% and 19% for predicting no change", "least_change_taken_as_resolved": "7%"}, "dielectric constant κ": {"bar": "missed, with an error in a change of 37% (45% among films), against a bar of 15% and 90% for predicting no change", "least_change_taken_as_resolved": "45%"}, "Tauc gap": {"bar": "missed, with an error in a change of 23%, against a bar of 9% and 39% for predicting no change", "least_change_taken_as_resolved": "26%"}, "mean bond length": {"bar": "missed, with an error in a change of 2.7% among films, against a bar of 2% and 22% for predicting no change", "least_change_taken_as_resolved": "4%"}, "mean coordination number": {"bar": "missed, with an error in a change of 13% (15% among films), against a bar of 10% and 69% for predicting no change", "least_change_taken_as_resolved": "17%"}}}, "atoms_in_the_cell": {"Al": 22, "O": 61, "Si": 5, "Y": 12}, "density_g_per_cm3": 3.711, "youngs_modulus_gpa": 110.967, "mean_coordination": 4.897, "mean_bond_length_angstrom": 1.968, "formation_energy_ev_per_atom": -3.395, "static_dielectric_constant": 10.408, "refractive_index": 1.743, "tauc_gap_ev": 5.809, "bulk_modulus_gpa": 94.366, "shear_modulus_gpa": 42.548, "electronic_dielectric_constant": 2.981, "hse06_gap_between_levels_at_gamma_ev": 5.464, "failures": [], "structure_from_the_learned_potential": {"cubic_cell_side_angstrom": 10.755, "positions_angstrom": {"Al": [[10.042, 5.373, 0.768], [1.203, 4.941, 2.875], [9.768, 4.111, 5.121], [0.157, 3.564, 7.426], [8.82, 9.495, 10.008], [7.84, 0.671, 1.503], [2.05, 0.846, 3.092], [1.968, 3.018, 9.272], [3.403, 8.451, 9.601], [2.99, 5.123, 0.986], [6.042, 4.61, 8.467], [6.168, 7.018, 3.679], [6.512, 0.526, 9.367], [10.333, 2.453, 2.315], [10.603, 1.362, 5.273], [6.645, 7.943, 9.359], [8.474, 1.388, 6.971], [3.205, 0.609, 8.531], [1.231, 9.278, 3.963], [6.627, 1.483, 4.547], [2.661, 2.103, 6.124], [0.774, 7.717, 1.841]], "O": [[1.222, 9.444, 2.163], [7.808, 1.461, 8.559], [9.93, 2.531, 4.06], [7.25, 9.721, 9.19], [6.582, 0.982, 0.331], [8.646, 9.926, 0.982], [3.748, 8.796, 0.569], [7.301, 8.363, 3.93], [0.128, 5.693, 10.028], [3.484, 3.708, 5.83], [9.719, 8.127, 6.346], [2.389, 9.752, 8.904], [4.591, 8.927, 5.73], [2.989, 2.271, 7.934], [9.931, 6.841, 1.734], [7.125, 0.592, 3.08], [9.02, 1.94, 1.259], [8.356, 5.048, 4.751], [0.902, 2.292, 6.363], [7.127, 7.776, 7.276], [6.226, 3.431, 9.724], [0.568, 0.122, 4.268], [4.959, 1.083, 4.417], [2.89, 6.248, 6.317], [8.556, 7.761, 9.846], [10.21, 5.091, 6.768], [4.455, 5.041, 7.887], [0.865, 1.381, 1.877], [0.767, 7.612, 3.748], [1.799, 8.908, 5.839], [2.446, 1.994, 4.327], [10.735, 4.119, 1.843], [3.059, 0.293, 6.583], [4.424, 6.15, 0.851], [2.954, 10.033, 4.003], [0.489, 4.928, 4.448], [5.849, 5.905, 5.017], [0.083, 2.935, 9.094], [4.919, 8.217, 8.8], [1.682, 6.197, 1.624], [9.297, 2.855, 6.507], [1.783, 4.397, 7.87], [6.25, 7.999, 0.476], [5.282, 3.428, 1.728], [8.555, 4.671, 0.214], [6.953, 6.164, 2.403], [7.293, 0.674, 5.916], [7.034, 4.634, 7.005], [2.786, 4.28, 2.57], [0.722, 8.206, 0.036], [6.435, 3.254, 4.724], [0.363, 7.474, 8.224], [2.337, 1.348, 10.045], [9.742, 0.23, 6.455], [6.626, 6.082, 9.248], [4.825, 0.636, 9.147], [10.217, 10.344, 9.421], [2.569, 6.908, 9.539], [3.565, 0.964, 1.996], [2.922, 3.888, 10.507], [4.894, 7.953, 2.78]], "Si": [[0.968, 7.023, 9.671], [6.939, 4.67, 5.374], [3.227, 9.743, 5.624], [4.786, 7.703, 1.156], [3.119, 4.782, 6.997]], "Y": [[4.424, 2.127, 0.212], [0.379, 9.576, 7.545], [7.938, 9.2, 5.835], [4.239, 3.119, 3.675], [1.106, 10.533, 0.228], [4.974, 7.129, 6.924], [8.136, 7.914, 1.822], [6.413, 4.952, 0.689], [4.929, 10.343, 2.92], [0.769, 6.721, 5.781], [8.775, 2.78, 10.012], [8.892, 6.557, 7.951]]}}, "structure_relaxed_by_dft": {"cubic_cell_side_angstrom": 10.751, "positions_angstrom": {"Al": [[10.037, 5.383, 0.756], [1.194, 4.959, 2.882], [9.759, 4.111, 5.124], [0.151, 3.557, 7.421], [8.834, 9.488, 10.01], [7.834, 0.664, 1.518], [2.026, 0.828, 3.075], [1.973, 3.026, 9.264], [3.41, 8.458, 9.581], [2.989, 5.123, 0.989], [6.042, 4.601, 8.477], [6.16, 7.021, 3.682], [6.506, 0.508, 9.388], [10.306, 2.469, 2.307], [10.597, 1.351, 5.257], [6.654, 7.939, 9.354], [8.454, 1.392, 6.982], [3.21, 0.615, 8.509], [1.256, 9.258, 3.97], [6.616, 1.473, 4.556], [2.651, 2.099, 6.109], [0.782, 7.724, 1.837]], "O": [[1.243, 9.45, 2.168], [7.804, 1.448, 8.584], [9.923, 2.532, 4.059], [7.262, 9.712, 9.19], [6.516, 0.897, 0.385], [8.657, 9.929, 0.986], [3.747, 8.79, 0.556], [7.299, 8.355, 3.945], [0.137, 5.7, 10.016], [3.47, 3.703, 5.817], [9.721, 8.142, 6.343], [2.395, 9.755, 8.881], [4.606, 8.905, 5.752], [2.979, 2.275, 7.917], [9.932, 6.85, 1.723], [7.152, 0.577, 3.108], [8.975, 1.97, 1.261], [8.343, 5.033, 4.737], [0.891, 2.287, 6.351], [7.136, 7.774, 7.293], [6.229, 3.41, 9.731], [0.57, 0.104, 4.266], [4.951, 1.072, 4.382], [2.895, 6.247, 6.318], [8.561, 7.753, 9.857], [10.201, 5.09, 6.776], [4.454, 5.021, 7.89], [0.832, 1.382, 1.871], [0.78, 7.598, 3.741], [1.816, 8.9, 5.836], [2.436, 1.973, 4.315], [10.72, 4.134, 1.847], [3.067, 0.297, 6.572], [4.426, 6.142, 0.859], [2.976, 10.016, 3.999], [0.487, 4.921, 4.459], [5.835, 5.895, 5.009], [0.091, 2.928, 9.092], [4.931, 8.216, 8.796], [1.687, 6.203, 1.618], [9.278, 2.863, 6.522], [1.777, 4.394, 7.864], [6.252, 8.009, 0.473], [5.273, 3.418, 1.732], [8.556, 4.685, 0.185], [6.94, 6.169, 2.398], [7.261, 0.676, 5.942], [7.023, 4.647, 7.007], [2.774, 4.287, 2.572], [0.731, 8.214, 0.033], [6.412, 3.244, 4.739], [0.371, 7.485, 8.211], [2.341, 1.351, 10.026], [9.726, 0.244, 6.444], [6.61, 6.078, 9.257], [4.827, 0.638, 9.128], [10.226, 10.345, 9.414], [2.578, 6.913, 9.519], [3.522, 0.939, 1.962], [2.92, 3.892, 10.505], [4.899, 7.965, 2.774]], "Si": [[0.977, 7.032, 9.659], [6.925, 4.664, 5.375], [3.251, 9.733, 5.618], [4.788, 7.699, 1.15], [3.119, 4.776, 6.995]], "Y": [[4.418, 2.123, 0.207], [0.382, 9.589, 7.531], [7.923, 9.204, 5.842], [4.223, 3.118, 3.673], [1.121, 10.537, 0.227], [4.993, 7.106, 6.934], [8.128, 7.911, 1.823], [6.414, 4.938, 0.696], [4.936, 10.352, 2.858], [0.773, 6.722, 5.792], [8.787, 2.792, 9.994], [8.908, 6.573, 7.959]]}}, "run_times": ["melt and quench on the learned potential PET-MAD-S 1.6 (with VASP's single points, to correct its pressure), 6 runs (98 to 103 atoms): 3,946 to 10,079 s each on 4 vCPUs (AMD EPYC, Intel Xeon).", "r²SCAN+rVV10 relaxation in VASP, 6 runs (98 to 103 atoms): 182 to 971 s each on 16 vCPUs (AMD EPYC, Intel Xeon).", "r²SCAN response to a field in VASP, 4 runs (98 to 103 atoms): 651 to 2,184 s each on 16 vCPUs (AMD EPYC, Intel Xeon).", "r²SCAN+rVV10 force constants in VASP, 4 runs (98 to 103 atoms): 382 to 686 s each on 16 vCPUs (AMD EPYC, Intel Xeon).", "r²SCAN+rVV10 elastic constants in VASP, 6 runs (98 to 103 atoms): 591 to 958 s each on 16 vCPUs (AMD EPYC, Intel Xeon).", "HSE06 levels in VASP, 4 runs (98 to 103 atoms): 174 to 217 s each on 16 vCPUs (AMD EPYC, Intel Xeon).", "r²SCAN optical spectrum in VASP, 4 runs (98 to 103 atoms): 581 to 638 s each on 16 vCPUs (AMD EPYC, Intel Xeon)."]}